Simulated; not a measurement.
{"formula": "Ca6Au3N", "space_group": "P2_1/c", "property": "Mössbauer parameters", "of": {"nucleus": "197Au"}, "method": {"name": "r²SCAN", "program": "dft", "known_error": "Those of linear gold(I) were 11 to 38% too small, and those of square-planar gold(III) up to 1.9 mm/s off, most of all where the measured one is near zero."}, "notes": ["Spin–orbit coupling is left out, which can move the gradients at and beside Au. In our tests it moved some heavy elements' by next to nothing, and Bi's in Bi₂Se₃ by over half.", "Where the asymmetry is near 1, the signs and Vzz's axis say little.", "The line was fitted to shifts from −1.47 to +2.45 mm/s, so one outside that range may be further off."], "caution": "Some of these results are doubtful; see the notes after them.", "structure": {"cell": {"a": 6.882, "b": 7.539, "c": 11.838, "beta": 122.61}, "sites": [["Ca", "4e", 0.1538, 0.1642, 0.4472], ["Ca", "4e", 0.2854, 0.7131, 0.438], ["Ca", "4e", 0.3992, 0.0381, 0.2723], ["Au", "2a", 0, 0, 0], ["Au", "4e", 0.2023, 0.095, 0.7431], ["N", "2d", 0.5, 0, 0.5]], "relaxed_in": "r²SCAN", "starting_structure": "a calculated one from the Alexandria database"}, "values": {"sites": {"Au1": {"isomer_shift_mm_per_s": null, "quadrupole_splitting_mm_per_s": 0.26, "Vzz_1e21_V_per_m2": 2.19, "asymmetry": 0.86, "Vzz_axis": "at 79° to its shortest bond (to Ca)"}, "Au2": {"isomer_shift_mm_per_s": null, "quadrupole_splitting_mm_per_s": 0.98, "Vzz_1e21_V_per_m2": 8.81, "asymmetry": 0.56, "Vzz_axis": "at 15° to its shortest bond (to Ca)"}}}, "ground_state": {"method": "r²SCAN", "program": "dft", "energy_above_hull_meV_per_atom": 49, "magnetic_order": "none"}, "notes_on_the_results": {"notes": ["The parameters are for atoms at rest. Velocities are for the γ ray of 77.3 keV. The splitting has the sign of eQVzz, for the ground level's tabulated quadrupole moment Q of +547 mb (Stone, IAEA, INDC(NDS)-0833, 2021). A site's number counts its element's sites in the structure's order.", "At Au1 the isomer shift comes out as +8.89 mm/s.", "At Au1, a coarser mesh of k-points changes the quadrupole splitting by 0.04 mm/s.", "At Au2 the isomer shift comes out as +7.04 mm/s.", "By Löwdin's projections in the DFT code, Au1's d orbitals hold 9.69 electrons, and dxy + dx²−y² − (dxz + dyz)/2 − dz² is 0.00, with z along the axis of Vzz; Au2's d orbitals hold 9.71 electrons, and dxy + dx²−y² − (dxz + dyz)/2 − dz² is +0.01, with z along the axis of Vzz. These counts move charge from anions to cations, so they compare only between sites with like neighbours, and to about 0.03 electron. A positive imbalance makes Vzz more positive, but uneven p orbitals, which aren't counted, often outweigh it.", "The isomer shift is against a source in Pt, from the density at the nucleus by a straight line that is fitted to the measured shifts of 12 sites. It misses those by nearly a fifth of their range, so the shift isn't given as a value."]}, "run_times": {"this_property": ["r²SCAN single point with electric field gradients (20 atoms, 400 k-points): 68 s on 16 vCPUs (Intel Xeon).", "r²SCAN single point with electric field gradients on a coarser k-mesh as a check (20 atoms, 180 k-points): 3.2 min on 4 vCPUs (Intel Xeon).", "r²SCAN single point (20 atoms, 180 k-points): 43 s on 16 vCPUs (AMD EPYC).", "Together these used 43 vCPU-minutes."]}}